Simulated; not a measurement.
{"formula": "YbCd2Sb2", "space_group": "P-3m1", "property": "Bader charges", "method": {"name": "r²SCAN+rVV10, with Bader's analysis of the density", "program": "our DFT code", "known_error": "In our tests on over 100 crystals, our DFT code's and VASP's mean charges of an element differed by 0.01 e in the median, and by about 0.3 e at most, in perchlorates, where our DFT code's match a calculation with all the electrons."}, "notes": ["A Bader charge is not an oxidation state: in a salt it's usually smaller, and in an alloy it also counts how the atoms share the space.", "Our own script averages the atoms' charges, and gives any maximum of the density on a bond between two like atoms of a non-metal or metalloid to those atoms.", "Electrons between the atoms, as in an electride, count as an atom's unless the density has a maximum there.", "The values leave out spin–orbit coupling.", "The remaining notes are on the crystal's structure and ground state.", "r²SCAN binds trivalent Yb too weakly, by about 0.6 eV for each Yb atom beyond its usual error, and divalent YbCl₂ by 0.4, in our tests against measurement."], "caution": "The crystal's structure or ground state is in some doubt; see the notes after the results.", "structure": {"cell": {"a": 4.652, "c": 7.428}, "sites": [["Yb", "1a", 0, 0, 0], ["Cd", "2d", "1/3", "2/3", 0.3684], ["Sb", "2d", "1/3", "2/3", 0.7681]], "relaxed_in": "r²SCAN+rVV10", "starting_structure": "a calculated one from the Materials Project"}, "values": {"mean_charges_e": {"Yb": 1.4, "Cd": 0.34, "Sb": -1.04}, "mean_basin_volumes_Å3": {"Yb": 18.6, "Cd": 23.3, "Sb": 37.0}}, "ground_state": {"method": "r²SCAN+rVV10", "program": "our DFT code", "energy_above_hull_meV_per_atom": 0, "magnetic_order": "none"}, "notes_on_the_results": {"notes": ["The remaining notes are on the crystal's structure and ground state.", "r²SCAN puts ytterbium's filled 4f states too high, which often closes a gap. In that functional the crystal's electrons nearly fill whole bands, so the real one may well be a semiconductor.", "Spin–orbit coupling takes the ground state's density of states at the Fermi level from 0.17 to 1.43 per eV per atom. So large a change may come from a sharp peak, and is then unreliable."]}, "run_times": {"this_property": ["Our DFT code, r²SCAN+rVV10 single point with Bader charges (5 atoms, 756 k-points): 24 s on 4 vCPUs (AMD EPYC)."]}}